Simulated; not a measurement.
{"step": "CH3C(C)CH2* → CH3C(C)CH* + H*", "face": "Ru(10-15)", "about": "Part of a network of reactions for the thermal atomic layer deposition of Ru on itself. The slab was cut from the crystal at rev-vdW-DF2's lattice (a = 2.711, c = 4.276 Å), and is 7.2 Å thick, with its lowest 50% of atoms held. It has narrow (0001) terraces, between steps of both close-packed sorts. In rev-vdW-DF2's tests of this slab with Cl, CO and an adatom, a finer k-mesh than the energies' moved an energy of adsorption by up to 0.01 eV (0.6%), a wider cell (where the site was the same) by 0.01 eV (0.6%), and more held layers by 0.13 eV (7.0%), where the percentages are of those energies' mean size.", "method": "Plane-wave PAW DFT in our DFT code. rev-vdW-DF2 made the structures and vibrations, from starts that learned potentials proposed, and r²SCAN+rVV10, optB88-vdW and RPBE are single points on those structures. optB88-vdW is close kin to rev-vdW-DF2, so their agreement shows little, and RPBE has no dispersion, so it binds large fragments too weakly. A star marks what is adsorbed. Each fragment is alone in its cell on a clean face, where a film that grows is crowded and rough. Energies are electronic, with no zero-point energy unless they say so. The slab is Ru80, with its lowest 40 atoms held, in a cell of 1.35 nm² by 25 Å, with a dipole correction. Its k-mesh is 2×2 shifted for structures and 3×3 for energies, which are extrapolated from a Gaussian smearing of 0.2 eV. Each energy had a search for lower electronic states. rev-vdW-DF2's also tested for a magnet, and the other methods have spin only where it found one. Wavenumbers are with the slab held still, so by the reduced mass the stretch of a bond to one of its atoms is too low, by up to about half where that atom is much the lighter. Reactants and products are each at their lowest found, and apart, from runs that aren't among those timed here. Atoms count as bonded within 1.22 times the sum of their covalent radii plus 0.1 Å, and hollows of different stacking aren't told apart.", "search": "The learned potential PET-MAD began 18 scans and 40 guesses with the bonds half made, and refined the lowest, which it also tried at 24 other places. Another learned potential climbed from 32 copies of the lowest tops. DFT tried 2 of the lowest paths, and a lower one may exist. Moves between sites and conformers are taken to be faster than the step. One calculator jumped between all these structures, which is the likely cause of any warning on its trajectory's energy.", "known_errors": ["Against 15 barriers of small molecules on Ru, Rh, Ir and NiAl, derived from measurements (three are those of functionals that match molecular beams, one of them RPBE), the mean absolute error was 0.41 eV (46% of the mean size) in rev-vdW-DF2, 0.50 (55%) in r²SCAN+rVV10, 0.35 (39%) in optB88-vdW and 0.16 (18%) in RPBE. On average rev-vdW-DF2 put the 7 from the gas 0.56 eV (77%) too low, the 5 splittings on the surface 0.29 eV (31%) too low and the 3 recombinations 0.28 eV (22%) too high. In rev-vdW-DF2, 29 differences between them of over 0.2 eV (0.87 on average) were 58% off, and 86% had the right sign. So rev-vdW-DF2 missed our pass mark (0.2 eV and 25%, with differences under 50% off and 85% right in sign). RPBE met it. Trends between faces are barely tested. No measured case had a halogen, a precursor or a large ligand, or was on Mo or a silicide.", "A random 162 steps were searched again on PET-MAD alone, about three times as hard and from another seed. In rev-vdW-DF2 its top was over 0.1 eV lower (about 14% of a typical barrier) in 24, and that much higher in 11. Only 10 of the lower ones were converged saddles that lead to the products, and those were at most 0.5 eV lower.", "As a test of the program alone, VASP made r²SCAN+rVV10 single points on the same structures for 1099 steps of smaller fragments without spin. Its barriers differed from our DFT code's by a mean 0.004 eV (0.6% of their mean size), and by at most 0.03."], "outcome": "The top is a saddle that was converged on DFT's forces, with a negative curvature along its mode. DFT relaxations from its two sides gave the structures before and after it. Those could stop at 0.05 eV/Å, so either may be a shelf and no true minimum.", "top_above_the_reactants_eV": {"rev-vdW-DF2": 0.3, "r²SCAN+rVV10": 0.32, "optB88-vdW": 0.3, "RPBE": 0.27, "range": "0.05 eV, 17% of their mean size (0.02 eV without RPBE)"}, "reaction_energy_eV": {"rev-vdW-DF2": -0.33, "r²SCAN+rVV10": -0.36, "optB88-vdW": -0.36, "RPBE": -0.4, "range": "0.07 eV, 19% of their mean size (0.03 eV without RPBE)", "signs": "agree"}, "rates": {"about": "By transition-state theory, at kT/h over the highest in free energy of the top and the two sides, with no tunnelling, diffusion or count of equivalent paths. Where two fragments meet, a constant is per site, and is to be multiplied by both coverages. The adsorbate's atoms vibrate harmonically on a rigid slab, with imaginary modes and those under 50 cm⁻¹ raised to that, which understates the entropy of what is loosely bound.", "°C": [200, 300, 400], "forward": {"rev-vdW-DF2_zero_point_change_to_the_top_eV": -0.1, "rev-vdW-DF2_prefactor_over_the_top_at_300_°C_per_s": "1.4e+13", "log10_rate_constant_per_s": {"rev-vdW-DF2": [10.9, 11.3, 11.7], "r²SCAN+rVV10": [10.7, 11.2, 11.5], "optB88-vdW": [10.8, 11.3, 11.6], "RPBE": [11.2, 11.6, 11.9], "range": [0.5, 0.4, 0.4], "range_without_RPBE": [0.2, 0.1, 0.2]}}, "backward": {"rev-vdW-DF2_zero_point_change_to_the_top_eV": -0.01, "rev-vdW-DF2_prefactor_over_the_top_at_300_°C_per_s": "6.4e+12", "log10_rate_constant_per_s": {"rev-vdW-DF2": [6.1, 7.3, 8.2], "r²SCAN+rVV10": [5.6, 6.9, 7.8], "optB88-vdW": [5.8, 7.1, 8.0], "RPBE": [5.7, 7.0, 7.9], "range": [0.5, 0.4, 0.4], "range_without_RPBE": [0.5, 0.4, 0.4]}}}, "in_rev-vdW-DF2": {"apart": {"CH3C(C)CH2*": "C to 3 Ru; C to 2 Ru; C to 1 Ru (×2); H to 1 Ru", "CH3C(C)CH*": "C to 3 Ru; C to 2 Ru", "H*": "H to 2 Ru"}, "along_the_path": {"before": {"eV_against_the_top_on_the_structures_mesh": -0.29, "parting_C3–H4_Å": 1.16, "bonded": "C to 3 Ru; C to 1 Ru; C to 2 Ru; H to 1 Ru"}, "top": {"eV_against_the_top_on_the_structures_mesh": 0.0, "parting_C3–H4_Å": 1.6, "bonded": "C to 3 Ru; C to 1 Ru; C to 2 Ru; H to 1 Ru"}, "after": {"eV_against_the_top_on_the_structures_mesh": -0.61, "parting_C3–H4_Å": 2.68, "bonded": "C to 3 Ru; C to 2 Ru; H to 2 Ru"}}, "at_the_top": {"bonds_to_the_slab_Å": {"C1–Ru(s)": [1.99, 2.05, 2.06], "C2–Ru(s)": [2.51], "C3–Ru(s)": [2.1, 2.17], "H4–Ru(s)": [1.68]}, "own_bonds_Å": {"C1–C2": 1.44, "C2–C3": 1.43, "C3–H5": 1.1, "C2–C6": 1.51, "C6–H7": 1.1, "C6–H8": 1.1, "C6–H9": 1.1}, "bader_charge_e": -0.77, "bader_charges_e": {"C1": -0.5, "C2": -0.04, "C3": -0.3, "H4": -0.06, "H5": 0.05, "C6": 0.03, "H7": 0.02, "H8": 0.02, "H9": 0.01}, "work_function_eV": {"clean": 4.87, "with_it": 4.58}, "d_band_centre_of_the_bonded_atoms_when_clean_eV": -1.45, "largest_move_of_a_slab_atom_Å": 0.13, "wavenumbers_cm-1": "849i 104 149 173 264 281 339 373 485 547 563 634 841 892 977 990 1085 1267 1280 1342 1411 1412 1768 2914 2966 3001 3011", "structure_Å": "C1 0.00 0.00 -0.01; C2 0.78 -0.37 1.14; C3 1.99 0.34 1.39; H4 1.74 1.92 1.34; H5 2.42 0.27 2.40; C6 0.21 -1.30 2.18; H7 -0.32 -2.15 1.71; H8 -0.53 -0.76 2.80; H9 0.99 -1.70 2.84; Ru(s) 0.58 -1.32 -1.49; Ru(s) 0.28 1.45 -1.43; Ru(s) -1.88 -0.18 -0.65; Ru(s) 2.88 -0.98 -0.08; Ru(s) 2.61 1.71 -0.08"}}, "run_times": ["a search for a fragment's poses with the learned potential PET-MAD (89 atoms): 496 s on 16 vCPUs (AMD EPYC).", "a search for a step's saddles with the learned potential PET-MAD (89 atoms): 580 s on 16 vCPUs (Intel Xeon).", "rev-vdW-DF2 search for a saddle and its ends in our DFT code, with the learned potential PET-MAD choosing the steps (89 atoms): 1,080 s on 16 vCPUs (AMD EPYC).", "rev-vdW-DF2 relaxation of a slab in our DFT code (80 atoms): 45 s on 16 vCPUs (AMD EPYC).", "rev-vdW-DF2 single point on a slab in our DFT code, with a search for lower electronic states, 3 runs (80 to 89 atoms): 31 to 505 s each on 16 vCPUs (AMD EPYC).", "r²SCAN+rVV10 single point on a slab in our DFT code, with a search for lower electronic states, 2 runs (80 to 89 atoms): 170 to 511 s each on 16 vCPUs (AMD EPYC, Intel Xeon).", "optB88-vdW single point on a slab in our DFT code, with a search for lower electronic states, 2 runs (80 to 89 atoms): 45 to 168 s each on 16 vCPUs (AMD EPYC, Intel Xeon).", "RPBE single point on a slab in our DFT code, with a search for lower electronic states, 2 runs (80 to 89 atoms): 39 to 72 s each on 16 vCPUs (AMD EPYC, Intel Xeon).", "searches for saddles and their ends with a learned potential, and not DFT (89 atoms): 19 s on one shared H100.", "rev-vdW-DF2 force constants of an adsorbate by finite differences in our DFT code, 2 runs (89 atoms): 502 to 1,596 s each on 16 vCPUs (AMD EPYC, Intel Xeon)."]}